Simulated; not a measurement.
{"formula": "Hf2FeCo", "space_group": "P4/mmm", "property": "magnetic ground state among collinear orders", "method": {"name": "r²SCAN", "program": "dft", "known_error": "On metals of V to Ni other than oxides and halides in our tests, it told rightly whether a magnet has a net moment or is an antiferromagnet in 82 of 96, made strong magnets' net moments 14% too large on average, and gave moments to 13 of 22 that have no magnetic order. Its competing phases and elements may have used any of our builds. Put on one zero, their energies agreed within 0.13 meV per atom in nine of ten, but about one magnetic run in fifty ended in another state."}, "notes": ["The moments are spins alone, and a site's is that within a sphere whose radius is about 0.4 of its atom's shortest bond.", "The values with spin–orbit coupling rest on a further run, with no atom moved and the spins started along c. All the others leave it out.", "The polarisation is averaged over about 0.1 eV.", "Moments that are too large can reverse the polarisation's sign, as they do in iron.", "r²SCAN puts the magnetic metals Cr, Fe and Co too low in energy beside many of their compounds, so one that has been made can seem unstable, most of all where that element is among its competing phases.", "In our tests r²SCAN made most magnetic metals' net moments too large, a few by over half. A weak moment can be several times too large, and even a large one may not be real."], "caution": "Some of these results are doubtful; see the notes after them.", "structure": {"cell": {"a": 4.459, "c": 3.154}, "sites": [["Hf", "2e", 0, 0.5, 0.5], ["Fe", "1a", 0, 0, 0], ["Co", "1c", 0.5, 0.5, 0]], "relaxed_in": "r²SCAN", "starting_structure": "a calculated one from the Alexandria database"}, "values": {"magnetic_order": "ferromagnetic", "kind_of_order_is_decided_in_this_method": true, "net_moment_μB_per_formula_unit": 1.18, "magnetisation_T": 0.22, "site_moments_μB": {"Hf": -0.27, "Fe": 1.18, "Co": 1.28}, "spin_polarisation_at_fermi_level_percent": 53, "with_spin_orbit": {"sizes_of_spin_moments_μB": {"Hf": 0.27, "Fe": 1.2, "Co": 1.28}, "net_spin_moment_μB_per_formula_unit": 1.2}, "without_it_on_the_same_k_points": {"sizes_of_spin_moments_μB": {"Hf": 0.28, "Fe": 1.19, "Co": 1.28}, "net_spin_moment_μB_per_formula_unit": 1.18}, "list_of_orders": [{"order": "parallel spins", "energy_meV_per_magnetic_atom": 0}, {"order": "spins opposed in none of the Co–Fe pairs at 3.15 Å, half of the Fe–Fe pairs at 3.16 Å and half of the Co–Co pairs at 3.16 Å", "energy_meV_per_magnetic_atom": 18.9}, {"order": "spins opposed in none of the Co–Fe pairs at 3.15 Å, all of the Fe–Fe pairs at 3.16 Å and all of the Co–Co pairs at 3.16 Å", "energy_meV_per_magnetic_atom": 22}]}, "ground_state": {"method": "r²SCAN", "program": "dft", "energy_above_hull_meV_per_atom": 29}, "notes_on_the_results": {"notes": ["By their coarse meshes of k-points, the list's energies can be several meV off.", "Another structure of this formula, one built by analogy with a form of Hf₂FeRh, in space group Fm-3m, lies 5 meV per atom below the crystal.", "The opposed moments on Hf are too small to count in the order's name, and over 0.5 μB they would make it ferrimagnetic.", "This is the lowest state found from 18 collinear starts. The list's distances and energies, per Fe or Co atom, are from rougher runs with fewer k-points, on the structure relaxed from parallel spins. With the two compared states relaxed and with the full k-points, the best other state of short period (spins opposed in none of the Co–Fe pairs at 3.15 Å, all of Fe–Fe at 3.16 Å and all of Co–Co at 3.16 Å) lies 20 meV per Fe or Co atom higher. An order that turns over less often, as with two layers up and two down, or unevenly, as with one spin in four, lies closer to parallel spins, at +16.6 meV per Fe or Co atom with the full k-points, but isn't counted as the best other state. The list leaves out further states, from +43 up."]}}